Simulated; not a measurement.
{"compound": "Ti(C5H5)(NMe2)2Cl", "formula": "C9H17ClN2Ti", "g_per_mol": 236.6, "ligands_with_charges_guessed_from_their_bond_lengths": {"C5H5": "c1cc[cH-]c1, bound by 5 C", "NMe2": "C[N-]C, bound by 1 N", "Cl": "[Cl-], bound by 1 Cl"}, "crystal": "The start is a measured structure (at 100 K, Chapin et al., 2010, doi:10.1107/S0108270110023176; COD 2017723). As it's used here, it's in P2_1/c and is made of molecules, with 4 C9H17ClN2Ti in a primitive cell.", "method": "Plane-wave PAW DFT in VASP 6.6.1, at 520 eV, without spin–orbit coupling. rev-vdW-DF2 relaxed the crystal, with its cell and in its starting symmetry unless a mode at Γ proved clearly unstable, and the free molecule. r²SCAN-D4, r²SCAN+rVV10 and, in all but the dearest crystals, PBE0-D4 are single points on those structures. The compound is taken to stay this crystal and to evaporate whole: melting, other crystal forms, the loss of a ligand and decomposition weren't calculated, so a value doesn't show that it can be sublimed. Each molecule is in a cube that keeps it over 9 Å from its images, with a dipole correction. The crystal's k-mesh is 2×2×2 for its energies, in a primitive cell of 9.4×11.0×11.6 Å, and repeats over at least 10.5 Å for its relaxation. PBE0's exact exchange is cut off at 7 Å in both phases. No larger or smaller molecule was tried in the vapour. Every method shares rev-vdW-DF2's harmonic vibrations. The crystal has no thermal expansion or disorder, which overstates the entropy of sublimation and the pressure. The gas is ideal, with one conformer and any mirror image. Above its melting point the real pressure is the liquid's, which is lower. The vibrations come from finite differences, of 0.015 Å in the gas and 0.015 Å in the crystal, in a cell of 240 atoms at one k-point, with Phonopy and no dipole–dipole correction. Imaginary modes count as real, and none as under 8 cm⁻¹. By our own approximation, each group that can turn has a weak further spring, so that its entropy tends to a free rotor's and doesn't grow without limit.", "known_errors": ["In a check against measurements, rev-vdW-DF2 met our marks for enthalpies and temperatures, but missed our mark for changes between like compounds. They're mostly halides, carbonyls, cyclopentadienyls and β-diketonates, with no amide or alkoxide. Some vibrations, single points and gases' shapes were redone after its first scores.", "On 69 measured crystals the enthalpy's mean error was 13% in rev-vdW-DF2, 13% in r²SCAN-D4, 19% in r²SCAN+rVV10 and 11% in PBE0-D4, with biases of +8%, +3%, +17% and +3%. Part of that is the measurements', as two of one compound differ by 13% on average, in the 39 that have several. In rev-vdW-DF2 the change between 92 like pairs was off by 14 kJ/mol (81% of its mean size), with the right sign in 40 of the 53 changes of 10 kJ/mol or more.", "On 29, the kelvins at which a measured pressure is reached were off by 8%, 12%, 8% and 12%, in that order of methods, and the pressures by a mean 1.0, 1.6, 1.0 and 1.7 powers of ten. For the 16 metal-organics, hypothetical packings included, log10 of the calculated pressure over the measured one averaged +1.2, +1.9, +0.1 and +2.4, and 9 M(acac)3's entropies of sublimation were 12 to 20% too high, which r²SCAN+rVV10's high enthalpies offset.", "Hypothetical packings were off by 24% in 25 enthalpies and 15% in 6 temperatures, in rev-vdW-DF2. The worst temperature, ZrBr4's, was off by -44%.", "A second DFT program, our DFT code, repeated 44 early crystals' static energies on the same structures. It differed by a mean 1.5% in r²SCAN+rVV10, but was always lower in rev-vdW-DF2: by 4 to 7% for compounds with carbon, and by up to 18% for halides.", "In small crystals, 680 eV (six tested) or finer grids (five) moved the static energies by 0.6% at most. Another 3 Å on the least vacuum and the mesh's least repeat (eleven) moved them by up to 0.3%, or 2% in SbI3. A larger cell for the vibrations moved six crystals' entropies by up to 1.6%, and their lowest optical modes by up to 7%, but in 39 whose first cell had forces of over 0.04 eV/Å it moved the entropy by up to 6%, and in 17 of those a low mode by 10 to 58%. ", "For a random 30 early molecules of over 35 atoms, a longer search of the gas's shapes, from another seed, gained at most 0.6 kJ/mol (0.3% of the static energy). "], "spin": {"net_unpaired_electrons": "0", "about": "No other spin of the crystal's own molecule was calculated."}, "sublimation": [{"change": "Ti(C5H5)(NMe2)2Cl, crystal → Ti(C5H5)(NMe2)2Cl, gas", "static_energy_kJ_per_mol": {"rev-vdW-DF2": 99.5, "r²SCAN-D4": 88.4, "r²SCAN+rVV10": 101.9, "PBE0-D4": 86.5, "range": "15.4 kJ/mol, 16% of their mean size"}, "enthalpy_at_298_K_kJ_per_mol": {"rev-vdW-DF2": 94.6, "r²SCAN-D4": 83.5, "r²SCAN+rVV10": 97.0, "PBE0-D4": 81.6, "range": "15.4 kJ/mol, 17% of their mean size"}, "entropy_at_298_K_and_1_bar_J_per_mol_K": 210, "zero_point_change_kJ_per_mol": -3.2}], "vapour_pressure_over_the_crystal": {"°C": [25, 75, 125], "log10_Pa": {"r²SCAN-D4": [1.3, 3.4, 5.0], "r²SCAN+rVV10": [-1.0, 1.4, 3.2], "PBE0-D4": [1.7, 3.7, 5.2]}, "K_at_which_it_is_133_Pa_(1_Torr)": {"rev-vdW-DF2": 357, "r²SCAN-D4": 315, "r²SCAN+rVV10": 366, "PBE0-D4": 308, "range": "58 K, 17% of their mean size"}}, "parts_of_the_first_static_energy_kJ_per_mol": {"parting_the_rigid_molecules_in_rev-vdW-DF2": 106.2, "their_relaxing_in_the_gas_in_rev-vdW-DF2": -6.7, "the_D4_term_of_r²SCAN-D4": 50.9, "the_D4_term_of_PBE0-D4": 83.7}, "in_rev-vdW-DF2": {"mean_bonds_Å": {"measured": {"Ti–Cl": 2.348, "Ti–N": 1.896, "Ti–C": 2.374}, "relaxed_crystal": {"Ti–Cl": 2.348, "Ti–N": 1.909, "Ti–C": 2.383}, "gas": {"Ti–Cl": 2.299, "Ti–N": 1.915, "Ti–C": 2.391}}, "crystal": {"density_g_per_cm3": 1.365, "short_contacts_between_molecules_Å": {"Cl···H": 2.6, "H···H": 2.13, "C···H": 2.71}, "lowest_optical_modes_at_Γ_cm-1": "25 26 29 34 35 38 38 42 43 46 48 51", "space_group": "P2_1/c", "hall_symbol": "-P 2ybc", "cell_Å_and_degrees": [9.363, 10.967, 12.936, 90.0, 119.918, 90.0], "fractional_sites": "Ti 0.7414 0.1676 0.0287; Cl 0.6983 0.0422 0.8685; N 0.8680 0.2970 0.0155; N 0.5417 0.2505 0.9898; C 0.8389 0.4270 0.0158; C 0.0316 0.2707 0.0343; C 0.4488 0.2885 0.0465; C 0.8002 0.1687 0.2292; C 0.9507 0.1532 0.2289; C 0.7025 0.0623 0.1779; C 0.9442 0.0393 0.1744; C 0.7906 0.9833 0.1435; C 0.4701 0.3010 0.8692; H 0.8289 0.4715 0.9355; H 0.9412 0.4712 0.0953; H 0.7246 0.4441 0.0177; H 0.0472 0.3115 0.9624; H 0.0528 0.1718 0.0346; H 0.1294 0.3092 0.1202; H 0.3145 0.2783 0.9851; H 0.4711 0.3862 0.0719; H 0.4821 0.2354 0.1272; H 0.7671 0.2480 0.2637; H 0.0506 0.2193 0.2608; H 0.5791 0.0455 0.1634; H 0.0384 0.0026 0.1570; H 0.7450 0.8977 0.0958; H 0.4549 0.4012 0.8691; H 0.3473 0.2607 0.8093; H 0.5488 0.2819 0.8300"}, "gas": {"Ti(C5H5)(NMe2)2Cl": {"search": "The learned potential OrbMol-v2 relaxed 24 shaken starts, with any groups turned, and no other isomer tried. DFT relaxed the shape that it has in the crystal's start, and the potential's lowest. They ended within 0.3 kJ/mol. One ring was then turned halfway to its next atom and it was relaxed again, which gained under 0.3 kJ/mol, if anything.", "ligand_atoms_at_bonding_distance": "Ti has 5 C and 1 Cl and 2 N", "dipole_D": 3.38, "symmetry_within_0.3_Å": {"symmetry_number": 1, "is_chiral": true}, "lowest_modes_cm-1": "50 60 88 91 111 130 139 157 187 198 202 212", "structure_Å": "Ti -0.024 -0.086 -0.084; Cl -0.096 -1.772 -1.645; N 1.106 -0.820 1.285; N 1.102 1.295 -0.768; C 2.138 -0.140 2.040; C 0.706 -2.068 1.909; C 1.084 2.723 -1.002; C -1.849 1.483 -0.405; C -1.339 1.620 0.920; C -2.389 0.188 -0.533; C -1.588 0.409 1.613; C -2.219 -0.484 0.709; C 2.327 0.699 -1.308; H 3.037 -0.781 2.149; H 1.794 0.110 3.066; H 2.431 0.794 1.542; H 1.570 -2.759 1.982; H -0.068 -2.576 1.314; H 0.317 -1.913 2.938; H 1.111 2.951 -2.086; H 1.975 3.205 -0.550; H 0.191 3.192 -0.574; H -1.798 2.230 -1.194; H -0.841 2.494 1.333; H -2.804 -0.249 -1.438; H -1.312 0.193 2.643; H -2.497 -1.516 0.915; H 3.222 1.167 -0.850; H 2.385 0.843 -2.404; H 2.366 -0.382 -1.109"}}}, "run_times": ["r²SCAN single point on a molecule, to choose its spin, in VASP (30 atoms): 77 s on 16 vCPUs (AMD EPYC).", "rev-vdW-DF2 relaxation of a crystal and its cell in VASP (120 atoms): 1,355 s on 16 vCPUs (AMD EPYC).", "rev-vdW-DF2 force constants of a crystal by finite differences in VASP, 6 runs (240 atoms): 2,144 to 3,515 s each on 32 vCPUs (AMD EPYC, Intel Xeon).", "phonons and free energies from the force constants, in Phonopy (120 atoms): 7 s on 4 vCPUs (AMD EPYC).", "single points on a crystal, up to r²SCAN+rVV10, in VASP (120 atoms): 485 s on 16 vCPUs (Intel Xeon).", "single points on a crystal, up to PBE0, in VASP (120 atoms): 4,867 s on 16 vCPUs (Intel Xeon).", "rev-vdW-DF2 single point on a molecule in its crystal's shape, in VASP (30 atoms): 102 s on 16 vCPUs (AMD EPYC).", "a search of a molecule's shapes, with the learned potential OrbMol-v2 (30 atoms): 75 s on 8 vCPUs (AMD EPYC).", "rev-vdW-DF2 relaxation of a molecule in VASP, 3 runs (30 atoms): 432 to 1,109 s each on 16 vCPUs (AMD EPYC, Intel Xeon).", "rev-vdW-DF2 force constants of a molecule by finite differences in VASP, 4 runs (30 atoms): 1,004 to 1,384 s each on 16 vCPUs (AMD EPYC).", "single points on a molecule, up to r²SCAN+rVV10, in VASP (30 atoms): 221 s on 16 vCPUs (AMD EPYC).", "single points on a molecule, up to PBE0, in VASP (30 atoms): 170 s on 16 vCPUs (AMD EPYC)."]}